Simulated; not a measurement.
{"material": "amorphous Ge₀.₆Si₀.₄O₂ on Si", "family": "amorphous insulators on silicon, germanium and other cubic channels", "design": {"channel": "Si", "host": "Ge", "guest": "Si", "share": 0.4, "nitrogen": 0}, "what": "one cell of amorphous Ge₀.₆Si₀.₄O₂", "formula": "Ge23O76Si15", "method": "Quenched from the melt with the learned potential PET-MAD, which also gave the vibrations, and relaxed with its cell in r²SCAN (our DFT code). The gap with vibrations is from one snapshot, so its difference from the gap at rest is noisy. A gap is at Γ. It passes over one filled level for every 20 anions, and up to as many empty ones that are spread over fewer than ten atoms. The optical permittivity is from r²SCAN in VASP.", "check_against_measurements": {"summary": "This method failed its check, against internal photoemission from one group on 12 channels and photoemission from seven groups on silicon. Between channels, a change in the insulator's conduction edge over the channel's valence edge was 0.68 eV off (root mean square), where 0.5 was allowed and predicting no change gives 0.70. A change of insulator was 0.69 eV off for electrons, against 0.64, and 0.87 for holes, against 0.92. Without silica, both were about twice as far off as predicting no change. Against internal photoemission, the conduction edges of insulators other than silica lay 0.5 eV too low on silicon, on average, and 0.5 eV too high on germanium. Barriers for holes were 0.7 eV too high on average, and Al₂O₃'s and HfO₂'s on silicon 0.9 to 2.3 eV too high. Nine of the alloy channels weren't compared, SiGe among them. The channel's gap, which the barrier for electrons subtracts, is unchecked, as are the density, the permittivity and the bonds.", "properties": {}}, "caveats": ["By our own rule, a cell is partly crystallised if its cations' strongest Bragg peak is over half a perfect crystal's. Glassy ones have 0.15 to 0.4 of it, and some lie between.", "The hybrid's gaps of these glasses can miss those of real films by about 2 eV either way. Silica's is 9.9 eV against a measured 8.9 (Afanas'ev and Stesmans, 2000)."], "quench_ps": 13.8, "partly_crystallised": false, "density_g_cm3": 2.849, "optical_permittivity_zz": 2.269, "gap_ev": {"r2scan": 3.956, "hse06": 5.161, "dielectric_dependent_pbe0": 7.971, "dielectric_dependent_pbe0_with_vibrations": 7.907}, "cations": {"Ge": {"anions_around": 4.043, "median_bond_angstrom": 1.746}, "Si": {"anions_around": 4.0, "median_bond_angstrom": 1.623}}, "largest_force_left_ev_angstrom": 0.022, "structure_from_learned_potential": {"lattice_angstrom": [[12.444, 0.0, 0.0], [0.0, 12.444, 0.0], [0.0, 0.0, 12.444]], "sites_fractional": [["O", 0.7125, 0.6137, 0.6786], ["O", 0.6112, 0.6038, 0.0917], ["O", 0.2478, 0.6578, 0.9188], ["Ge", 0.6931, 0.5801, 0.3639], ["O", 0.5553, 0.5829, 0.3322], ["Si", 0.3916, 0.9337, 0.9395], ["Ge", 0.2188, 0.711, 0.7936], ["O", 0.0589, 0.5394, 0.9742], ["O", 0.1271, 0.7487, 0.0758], ["O", 0.7492, 0.6469, 0.4745], ["O", 0.6309, 0.4333, 0.6215], ["O", 0.1864, 0.0745, 0.811], ["O", 0.2979, 0.2527, 0.8983], ["O", 0.549, 0.7157, 0.7865], ["O", 0.3385, 0.7121, 0.7223], ["Si", 0.7146, 0.3661, 0.2534], ["Ge", 0.3715, 0.2032, 0.6203], ["Si", 0.2127, 0.7738, 0.5102], ["O", 0.4469, 0.9211, 0.4197], ["Si", 0.7461, 0.4878, 0.656], ["O", 0.8481, 0.5252, 0.0002], ["Ge", 0.4295, 0.6102, 0.3832], ["Ge", 0.8294, 0.1489, 0.2356], ["Ge", 0.9567, 0.2002, 0.992], ["O", 0.3924, 0.673, 0.0855], ["O", 0.2552, 0.9181, 0.9761], ["O", 0.1971, 0.7984, 0.3817], ["O", 0.4532, 0.3152, 0.5984], ["Ge", 0.0358, 0.6757, 0.639], ["O", 0.916, 0.1181, 0.8825], ["O", 0.9619, 0.446, 0.3898], ["O", 0.8453, 0.8407, 0.3897], ["Ge", 0.7634, 0.4808, 0.8983], ["O", 0.2344, 0.2342, 0.6054], ["O", 0.8343, 0.457, 0.5653], ["O", 0.9046, 0.1474, 0.1071], ["Si", 0.3188, 0.5366, 0.5651], ["O", 0.9312, 0.7271, 0.7142], ["Ge", 0.9639, 0.4537, 0.0386], ["O", 0.23, 0.4577, 0.6171], ["O", 0.8275, 0.9469, 0.979], ["Ge", 0.5406, 0.4846, 0.113], ["O", 0.7489, 0.78, 0.8025], ["O", 0.793, 0.8441, 0.6051], ["O", 0.0054, 0.5756, 0.5487], ["Si", 0.3407, 0.5865, 0.17], ["Ge", 0.169, 0.2095, 0.8628], ["Ge", 0.6561, 0.7155, 0.1647], ["Ge", 0.1524, 0.9523, 0.8687], ["O", 0.5343, 0.7805, 0.2056], ["O", 0.4041, 0.8984, 0.8169], ["O", 0.2599, 0.6534, 0.5375], ["Si", 0.5094, 0.8302, 0.4889], ["O", 0.3306, 0.8508, 0.1747], ["Ge", 0.1509, 0.9242, 0.3328], ["Si", 0.9034, 0.938, 0.3259], ["O", 0.0232, 0.9433, 0.3778], ["O", 0.7247, 0.2394, 0.2744], ["O", 0.3656, 0.5026, 0.447], ["O", 0.6138, 0.3852, 0.1749], ["O", 0.1643, 0.8419, 0.7869], ["O", 0.6307, 0.8343, 0.4469], ["O", 0.0992, 0.1952, 0.9823], ["O", 0.4108, 0.0588, 0.9548], ["Si", 0.6725, 0.676, 0.787], ["Ge", 0.412, 0.1747, 0.8754], ["O", 0.2402, 0.0213, 0.3813], ["O", 0.9314, 0.3362, 0.9662], ["O", 0.0954, 0.7795, 0.5674], ["O", 0.3917, 0.0999, 0.5294], ["O", 0.0315, 0.3636, 0.5755], ["Si", 0.4352, 0.7899, 0.1241], ["O", 0.7094, 0.4408, 0.3634], ["Ge", 0.1602, 0.6198, 0.0223], ["O", 0.4623, 0.8598, 0.0167], ["Si", 0.8426, 0.8224, 0.7231], ["O", 0.4285, 0.5234, 0.639], ["O", 0.126, 0.6255, 0.735], ["Si", 0.554, 0.3645, 0.9062], ["O", 0.7338, 0.0507, 0.1665], ["O", 0.8041, 0.4475, 0.7673], ["O", 0.5125, 0.3977, 0.7878], ["O", 0.8523, 0.0555, 0.3413], ["O", 0.679, 0.5922, 0.8848], ["Si", 0.9123, 0.9875, 0.8933], ["O", 0.5244, 0.2387, 0.9231], ["O", 0.138, 0.9408, 0.192], ["Ge", 0.2077, 0.8571, 0.1082], ["O", 0.7431, 0.6632, 0.2609], ["Si", 0.9572, 0.4577, 0.5197], ["O", 0.4921, 0.4422, 0.9891], ["O", 0.4199, 0.486, 0.1851], ["O", 0.6816, 0.3716, 0.9309], ["O", 0.3364, 0.6474, 0.2853], ["O", 0.2256, 0.5508, 0.1242], ["Ge", 0.7926, 0.9359, 0.1148], ["Ge", 0.7576, 0.7892, 0.4816], ["Si", 0.5065, 0.4187, 0.6599], ["Ge", 0.3357, 0.9837, 0.4766], ["O", 0.7185, 0.8159, 0.0936], ["Ge", 0.9438, 0.3748, 0.2686], ["O", 0.0251, 0.4309, 0.1642], ["O", 0.8919, 0.9315, 0.7765], ["O", 0.5021, 0.8562, 0.6179], ["O", 0.1159, 0.306, 0.7748], ["O", 0.9024, 0.9032, 0.199], ["O", 0.8247, 0.4108, 0.198], ["O", 0.2805, 0.8781, 0.5571], ["Ge", 0.4504, 0.7951, 0.7317], ["O", 0.4149, 0.1419, 0.7397], ["O", 0.0329, 0.949, 0.937], ["Ge", 0.1526, 0.3432, 0.6423], ["O", 0.4537, 0.7137, 0.4742], ["O", 0.9414, 0.239, 0.2905]]}, "structure_after_r2scan": {"lattice_angstrom": [[12.716, -0.252, -0.262], [-0.252, 11.895, -0.009], [-0.262, -0.009, 12.756]], "sites_fractional": [["O", 0.7084, 0.6169, 0.6769], ["O", 0.6028, 0.5925, 0.0855], ["O", 0.2512, 0.6449, 0.9182], ["Ge", 0.6825, 0.5717, 0.365], ["O", 0.5459, 0.5634, 0.3427], ["Si", 0.3931, 0.9356, 0.9453], ["Ge", 0.2203, 0.7017, 0.7967], ["O", 0.0634, 0.5269, 0.9727], ["O", 0.1405, 0.738, 0.0753], ["O", 0.7373, 0.6478, 0.4729], ["O", 0.6237, 0.4288, 0.6208], ["O", 0.1819, 0.0785, 0.8222], ["O", 0.3048, 0.2668, 0.8831], ["O", 0.5521, 0.7187, 0.7826], ["O", 0.3364, 0.703, 0.7301], ["Si", 0.7137, 0.3584, 0.2513], ["Ge", 0.3523, 0.2022, 0.6222], ["Si", 0.2081, 0.7752, 0.5137], ["O", 0.4471, 0.9283, 0.4281], ["Si", 0.7393, 0.4855, 0.6585], ["O", 0.8553, 0.5372, 0.995], ["Ge", 0.4266, 0.6021, 0.387], ["Ge", 0.8486, 0.1484, 0.2208], ["Ge", 0.9776, 0.1973, 0.0061], ["O", 0.39, 0.6706, 0.0896], ["O", 0.2605, 0.9165, 0.9821], ["O", 0.1922, 0.7872, 0.3862], ["O", 0.4394, 0.3182, 0.6279], ["Ge", 0.0329, 0.6809, 0.6456], ["O", 0.9343, 0.119, 0.8936], ["O", 0.9411, 0.4503, 0.3986], ["O", 0.8193, 0.8456, 0.3737], ["Ge", 0.7626, 0.4959, 0.898], ["O", 0.2179, 0.2296, 0.6054], ["O", 0.8265, 0.4521, 0.5748], ["O", 0.9416, 0.1207, 0.1133], ["Si", 0.3181, 0.5384, 0.5669], ["O", 0.9338, 0.7291, 0.7215], ["Ge", 0.9619, 0.4639, 0.0455], ["O", 0.2337, 0.4575, 0.6245], ["O", 0.8402, 0.9294, 0.9706], ["Ge", 0.5358, 0.4647, 0.1106], ["O", 0.7457, 0.8055, 0.7715], ["O", 0.8283, 0.8513, 0.5885], ["O", 0.9909, 0.5841, 0.5519], ["Si", 0.3451, 0.5739, 0.1694], ["Ge", 0.1723, 0.2214, 0.8655], ["Ge", 0.6516, 0.7084, 0.1601], ["Ge", 0.1563, 0.9482, 0.8767], ["O", 0.5397, 0.7775, 0.2064], ["O", 0.4063, 0.8929, 0.8284], ["O", 0.2603, 0.6566, 0.542], ["Si", 0.5071, 0.8368, 0.5009], ["O", 0.3392, 0.8541, 0.1812], ["Ge", 0.1462, 0.9127, 0.33], ["Si", 0.9028, 0.9263, 0.3142], ["O", 0.0191, 0.9127, 0.3693], ["O", 0.7409, 0.2291, 0.264], ["O", 0.3533, 0.4975, 0.4513], ["O", 0.6095, 0.3671, 0.1759], ["O", 0.1715, 0.8387, 0.7921], ["O", 0.6306, 0.8508, 0.4807], ["O", 0.1146, 0.2196, 0.9865], ["O", 0.4078, 0.0688, 0.9526], ["Si", 0.6748, 0.6904, 0.7775], ["Ge", 0.4057, 0.1755, 0.8589], ["O", 0.2362, 0.0188, 0.3748], ["O", 0.9245, 0.3296, 0.9986], ["O", 0.0986, 0.7837, 0.574], ["O", 0.3808, 0.118, 0.5182], ["O", 0.0243, 0.3666, 0.5776], ["Si", 0.4379, 0.7922, 0.1303], ["O", 0.7038, 0.4278, 0.363], ["Ge", 0.17, 0.6069, 0.0207], ["O", 0.4633, 0.868, 0.0276], ["Si", 0.8536, 0.8326, 0.7124], ["O", 0.4321, 0.5363, 0.6332], ["O", 0.1208, 0.6187, 0.7354], ["Si", 0.5538, 0.3727, 0.8983], ["O", 0.7526, 0.0501, 0.1456], ["O", 0.7914, 0.4474, 0.7721], ["O", 0.5246, 0.441, 0.7924], ["O", 0.8761, 0.056, 0.3248], ["O", 0.6992, 0.6217, 0.8832], ["Si", 0.9258, 0.9826, 0.8954], ["O", 0.5289, 0.2403, 0.8745], ["O", 0.1413, 0.9308, 0.1922], ["Ge", 0.2177, 0.8544, 0.1133], ["O", 0.7291, 0.6543, 0.2614], ["Si", 0.9438, 0.4586, 0.5257], ["O", 0.4827, 0.4148, 0.9911], ["O", 0.4219, 0.4712, 0.181], ["O", 0.6753, 0.3903, 0.94], ["O", 0.3411, 0.6354, 0.2824], ["O", 0.2325, 0.5311, 0.119], ["Ge", 0.8021, 0.9261, 0.1012], ["Ge", 0.7549, 0.7965, 0.4804], ["Si", 0.5052, 0.4311, 0.6663], ["Ge", 0.3337, 0.9888, 0.4703], ["O", 0.7125, 0.8089, 0.0847], ["Ge", 0.9337, 0.3993, 0.2691], ["O", 0.0105, 0.4745, 0.1765], ["O", 0.9085, 0.9407, 0.7741], ["O", 0.4865, 0.8613, 0.6247], ["O", 0.1139, 0.3116, 0.7739], ["O", 0.9002, 0.8833, 0.1924], ["O", 0.8133, 0.427, 0.2013], ["O", 0.2777, 0.887, 0.5547], ["Ge", 0.4471, 0.7938, 0.7373], ["O", 0.3836, 0.121, 0.7329], ["O", 0.0412, 0.938, 0.942], ["Ge", 0.1448, 0.3443, 0.6433], ["O", 0.4578, 0.7128, 0.4729], ["O", 0.9506, 0.2576, 0.2661]]}, "run_times": ["r²SCAN and HSE06 on the channel's crystal in our DFT code (8 atoms): 26 s on 16 vCPUs (Intel Xeon).", "melt, quench and vibrations of the glass with PET-MAD, 6 runs (114 atoms): 2,387 to 2,602 s each on 4 vCPUs (AMD EPYC).", "r²SCAN relaxation of the glass in our DFT code, 6 runs (114 atoms): 89 to 183 s each on 16 vCPUs (AMD EPYC).", "levels of the glass in our DFT code, once with HSE06 and twice with dielectric-dependent PBE0, 6 runs (114 atoms): 333 to 648 s each on 16 vCPUs (AMD EPYC, Intel Xeon).", "melt and quench of the insulator on the channel with PET-MAD, 10 runs (230 atoms): 925 to 3,990 s each on 16 vCPUs (AMD EPYC).", "r²SCAN relaxation of the stack in our DFT code, 10 runs (230 atoms): 112 to 563 s each on 16 vCPUs (AMD EPYC, Intel Xeon)."]}